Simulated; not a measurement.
{"film": "amorphous In–Ga–Zn oxide (In:Ga:Zn = 3:1:2)", "defect": "an oxygen vacancy", "method": "Plane-wave PAW DFT in VASP 6.6.1, with the potentials In_d, Ga_d_GW, Zn, O and H, at 450 eV, in a periodic amorphous cell of about 72 metal atoms, made self-consistent at the one k-point (¼, ¼, ¼). Each run begins with a rough one in PBEsol, which in a charged cell gives a BRMIX warning, as it starts from neutral atoms. Every run is a single point at a structure that r²SCAN relaxed in our DFT code, in a cell that a learned potential had quenched. A defect's structure is a minimum from a search about one site. It needn't be the lowest there, nor its charge the stable one. The cell has one defect for about 100 O, and a uniform background cancels any charge. Its O are matched to the perfect film's by the least movement, which also names any vacant site, and a distance from the defect is from the nearest of that site and its H. The O K edge is the absorption of X-rays by one O's 1s electron, in the dipole approximation, as the mean of three polarisations. The cell is made self-consistent, without spin, with a whole 1s electron or half of one taken from that O and from the cell, in the meta-GGA r²SCAN or LAK. With that density held, the empty levels are found at four special k-points. A line's energy is its level, plus the cost in total energy of the whole hole in the same functional, plus one constant for each method, which puts crystalline ZnO's highest peak at 537.6 eV, the median of seven published spectra, which span 1.1 eV. Lines are Gaussians, 1 eV wide at half height, and there are no vibrations or excitations of a second electron. Everything is for 528 to 548 eV. The edge is where the cross-section first reaches 0.25 Mb, the mean energy is weighted by it, and a peak is a maximum that stands out by 3% of the highest. An initial-state shift is the depth of r²SCAN's 1s level with no hole, less the mean in the perfect cell. For that, the levels of the half of the atoms that lie furthest from the defect are aligned with the perfect cell's. The O is the hydroxyl's, or at a vacancy the one within 4 Å whose level the vacancy changes most, up or down. It's compared with the O at the same site of the perfect film. A film's spectrum would be the mean over all its O. In, Ga and Zn count as bonded to O within 2.65, 2.35 and 2.5 Å, and to H within 2.45, 2.2 and 2.25, and H to O within 1.3.", "film's_making": "The film is modelled by 7 cubic, periodic and stoichiometric cells of 168 atoms, with no surface and no hydrogen of their own. A learned potential cooled each from a melt, at 10 K/ps from 1,900 to 700 K, at no pressure. 1 more of this film's cells was dropped for beginning to crystallise. r²SCAN relaxed the cells to zero pressure, though a cube keeps a shear stress of about 1 GPa, and aged them: it put a vacancy (neutral, and +2) or a proton at each O, or a hydride beside each metal atom, relaxed, undid that and relaxed again, and kept any form that was over 0.04 eV lower with no O–O or metal–metal bond. A wider search can still find lower ones. A sputtered or ALD film isn't made so, and its structure may differ.", "known_errors": "At three sites in r²SCAN with a whole hole, a 3×3×3 mesh in place of the four k-points changed the cross-section by 1% on average, and moved the edge and peaks by at most 0.1 eV, though a faint peak can come or go. No larger cell was tried, and no second code has repeated a spectrum.", "lab_check": "Six measured peaks of crystalline β-Ga₂O₃, In₂O₃ and Mg(OH)₂ were compared with our nearest ones. On the scale that we had fixed beforehand, from the highest peaks of ZnO and MgO, r²SCAN's with a whole hole were 1.0 eV off on average, or 30% of the peaks' spacing, which misses our bar of 15%. That matched different peaks of MgO, so after seeing the spectra we set the scale here on ZnO alone. On it the miss is 0.5 eV (15%) with a whole hole in either functional, which is no fresh test. Half a hole does as well on the oxides, but gives no separate first peak in the hydroxide. The heights weren't checked, and we found no measured spectrum of a film like these or of a defect.", "series": "O K edges: oxygen vacancies in amorphous In–Ga–Zn oxide (In:Ga:Zn = 3:1:2)", "cell": {"name": "cell 3, site 82", "atoms_with_no_defect": "In36 Ga12 Zn24 O96", "side_Å": 13.04, "film's_density_g/cm³": 6.19}, "charge": "0", "metals_about_the_vacant_site_in_the_perfect_film": "In3", "atoms_within_4_Å_of_the_defect_or_described_below,_by_their_numbers_in_this_cell,_xyz_in_Å": "the vacant site: 0.00 0.00 0.00; In 26: -0.68 -0.56 1.54; In 19: 1.37 -0.75 -0.85; In 18: -1.14 1.20 -1.30; O 124: -2.27 1.27 0.53; O 83: 0.49 0.25 -2.69; O 119: 0.15 -2.32 -1.89; O 76: -0.18 -2.96 0.93; O 158: 2.92 0.75 -0.83; O 75: 0.21 2.75 -1.47; O 85: 2.63 -1.60 0.73; O 96: -0.82 1.05 2.93; O 93: -2.38 -0.16 -2.43; O 100: 0.54 -1.52 3.14; Ga 42: -0.78 -3.40 -0.74; O 99: -2.33 -1.77 2.13; Zn 59: 1.58 -2.82 1.88; O 84: 2.64 0.76 2.64; In 28: 3.74 0.13 0.99; In 1: -0.83 -1.32 -3.54; Ga 40: 0.80 3.80 -0.06; In 35: -1.93 2.67 2.11", "O": "atom 124", "is": "the most changed O within 4 Å", "neighbours_(and_how_many_O_each_metal_has)": "In at 2.08 Å (6 O), In at 2.14 Å (5 O), In at 2.15 Å (5 O), In at 2.63 Å (5 O)", "from_the_defect_Å": 2.65, "in_the_perfect_film": "In at 2.05 Å (6 O), In at 2.11 Å (5 O), In at 2.20 Å (6 O)", "moved_from_there_Å": 0.13, "initial-state_shift_in_r²SCAN_eV": 0.31, "of_which_the_change_from_the_perfect_film_eV": 0.3, "absorption_in_the_perfect_film": {"cross-section_in_Mb_at_every_0.5_eV_from_528_eV": {"r²SCAN, whole hole": "0.00 0.00 0.00 0.00 0.01 0.05 0.12 0.27 0.51 0.76 1.02 1.13 0.94 0.69 0.62 0.69 0.73 0.64 0.60 0.63 0.64 0.61 0.57 0.51 0.48 0.44 0.39 0.35 0.36 0.37 0.32 0.29 0.32 0.34 0.35 0.36 0.37 0.38 0.41 0.46 0.49", "r²SCAN, half a hole": "0.00 0.00 0.00 0.01 0.03 0.08 0.17 0.31 0.47 0.70 1.06 1.26 1.04 0.77 0.72 0.85 0.88 0.80 0.78 0.78 0.79 0.79 0.73 0.68 0.61 0.53 0.46 0.45 0.46 0.41 0.35 0.35 0.38 0.39 0.39 0.40 0.40 0.42 0.48 0.53 0.52", "LAK, whole hole": "0.00 0.00 0.00 0.00 0.01 0.05 0.12 0.28 0.52 0.75 1.00 1.14 0.96 0.69 0.63 0.69 0.69 0.59 0.56 0.60 0.59 0.58 0.54 0.48 0.44 0.42 0.38 0.34 0.35 0.36 0.32 0.30 0.32 0.33 0.33 0.34 0.36 0.38 0.41 0.46 0.48"}, "peaks_in_eV_(and_Mb)": {"r²SCAN, whole hole": "533.4 (1.13), 535.9 (0.74), 537.7 (0.64)", "r²SCAN, half a hole": "533.5 (1.26), 535.8 (0.89)", "LAK, whole hole": "533.5 (1.14), 535.7 (0.71), 537.6 (0.60)"}, "edge_eV": {"r²SCAN, whole hole": 531.46, "r²SCAN, half a hole": 531.3, "LAK, whole hole": 531.43}, "mean_energy_eV": {"r²SCAN, whole hole": 538.28, "r²SCAN, half a hole": 538.36, "LAK, whole hole": 538.25}}, "absorption_with_the_defect": {"cross-section_in_Mb_at_every_0.5_eV_from_528_eV": {"r²SCAN, whole hole": "0.00 0.00 0.00 0.00 0.02 0.08 0.21 0.41 0.68 0.95 1.09 0.94 0.66 0.54 0.58 0.64 0.66 0.64 0.62 0.64 0.64 0.61 0.57 0.52 0.50 0.46 0.39 0.33 0.33 0.34 0.32 0.29 0.30 0.33 0.34 0.34 0.37 0.40 0.43 0.48 0.49", "r²SCAN, half a hole": "0.00 0.00 0.00 0.01 0.06 0.16 0.30 0.49 0.70 0.95 1.19 1.10 0.81 0.68 0.69 0.76 0.78 0.76 0.79 0.79 0.77 0.74 0.68 0.70 0.67 0.56 0.46 0.42 0.42 0.39 0.34 0.33 0.35 0.37 0.37 0.39 0.42 0.45 0.51 0.54 0.51", "LAK, whole hole": "0.00 0.00 0.00 0.00 0.02 0.10 0.23 0.42 0.68 0.94 1.07 0.93 0.66 0.54 0.58 0.62 0.63 0.61 0.60 0.60 0.59 0.57 0.54 0.49 0.47 0.44 0.38 0.33 0.32 0.33 0.32 0.30 0.31 0.32 0.33 0.33 0.36 0.40 0.43 0.48 0.48"}, "peaks_in_eV_(and_Mb)": {"r²SCAN, whole hole": "533.0 (1.09), 535.9 (0.66)", "r²SCAN, half a hole": "533.1 (1.21), 537.3 (0.80), 547.4 (0.54)", "LAK, whole hole": "533.0 (1.07), 535.8 (0.63)"}, "edge_eV": {"r²SCAN, whole hole": 531.1, "r²SCAN, half a hole": 530.84, "LAK, whole hole": 531.06}, "mean_energy_eV": {"r²SCAN, whole hole": 538.2, "r²SCAN, half a hole": 538.17, "LAK, whole hole": 538.18}}, "change_from_the_perfect_film_eV": {"edge": {"r²SCAN, whole hole": -0.35, "r²SCAN, half a hole": -0.46, "LAK, whole hole": -0.37}, "mean energy": {"r²SCAN, whole hole": -0.08, "r²SCAN, half a hole": -0.19, "LAK, whole hole": -0.07}}, "run_times": ["r²SCAN ground state, with core levels and field gradients, in VASP, 2 runs (167 to 168 atoms): 465 to 530 s each on 16 vCPUs (Intel Xeon).", "r²SCAN single point with a core hole, and its absorption at that density, in VASP, 2 runs (167 to 168 atoms): 1,522 to 1,959 s each on 16 vCPUs (AMD EPYC, Intel Xeon).", "r²SCAN single point with half a core hole, and its absorption at that density, in VASP, 2 runs (167 to 168 atoms): 2,033 to 2,654 s each on 16 vCPUs (AMD EPYC, Intel Xeon).", "LAK single point with a core hole, and its absorption at that density, in VASP, 2 runs (167 to 168 atoms): 1,869 to 2,908 s each on 16 vCPUs (AMD EPYC).", "LAK ground state, with core levels and field gradients, in VASP, 2 runs (167 to 168 atoms): 811 to 843 s each on 16 vCPUs (Intel Xeon)."]}